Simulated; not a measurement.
{"formula": "ZrTaS4", "space_group": "P2/m", "property": "optical response and colour of a metal", "method": {"name": "r²SCAN+rVV10", "program": "dft", "known_error": "In our tests on 21 metals, its reflectance near 633 nm missed the measured one by 4 percentage points in the median, but by 19 to 28 in copper, TiN and AuAl₂, and in an earlier test by 38 in VN."}, "notes": ["The spectrum is that of independent particles, without local fields or spin–orbit coupling. The free electrons' damping isn't calculated, but taken as 0.1 eV. The transitions between bands are smeared by 0.1 eV, and their lifetimes, which would smooth peaks and dips, are left out.", "A reflectance is a flat surface's at normal incidence, and the colour is that of its mirror reflection in daylight. They and ε are means over polarisations. The film is free-standing and has that mean ε, and the sunlight is AM1.5G. The sphere is far smaller than the wavelength, and a value for a range is a mean over photon energy.", "Local fields would change ε most for light polarised perpendicular to its layers.", "The lowest plasmon is taken as the first energy at which ε₁ rises through zero with an ε₂ under 2, or under 5 if that zero is sharp. The strongest peak of energy loss can lie far higher."], "values": {"unscreened_plasma_energy_of_free_electrons_eV": 3.39, "least_unscreened_plasma_energy_over_polarisations_eV": 1.08, "polarisation_of_plasmon_and_onset": "in the direction in which the crystal conducts best", "lowest_plasmon_eV": 1.27, "interband_onset_eV": null, "width_of_clear_window_above_plasmon_eV": 0.21, "reflectance_percent": {"450 nm": 34, "550 nm": 37, "633 nm": 33, "650 nm": 33}, "permittivity_at_633_nm": {"ε1": 9.2, "ε2": 7.5}, "interband_ε2": {"0.5 eV": 3.9, "0.75 eV": 2.8, "1 eV": 0.57, "1.25 eV": 0.15, "1.5 eV": 1.2, "2 eV": 7.6, "3 eV": 5.6, "5 eV": 5.2}, "colour_CIELAB": {"L*": 67, "a*": -5, "b*": 2, "C*": 6}, "sunlight_absorbed_by_an_opaque_piece_percent": 63, "daylight_through_a_10_nm_film_percent": 40, "width_of_hyperbolic_range_eV": 0.82, "absorption_of_a_small_sphere_in_water_um2_per_um3": {"400 to 700 nm": 16, "700 to 1350 nm": 8.7}, "mean_interband_ε2_from_800_to_2500_nm": 1.5}, "structure": {"cell": {"a": 6.101, "b": 3.494, "c": 5.898, "beta": 90.39}, "sites": [["Zr", "1a", 0, 0, 0], ["Ta", "1e", 0.5, 0.5, 0], ["S", "2m", 0.3439, 0, 0.2508], ["S", "2n", 0.1779, 0.5, 0.7451]], "relaxed_in": "r²SCAN+rVV10", "starting_structure": "a calculated one, made by putting other elements into a structure from the Materials Project or the Crystallography Open Database and relaxing it with the learned potential PET-OMat"}, "ground_state": {"method": "r²SCAN+rVV10", "program": "dft", "energy_above_hull_meV_per_atom": 42, "magnetic_order": "none"}, "notes_on_the_results": {"notes": ["The free electrons' plasma energy is 3.39 eV (4.3 along b, 3.8 along a and 1.1 along c). The plasmon is given for light polarised in the direction in which the crystal conducts best. With the transitions between bands, the lowest plasmon lies at 1.27 eV, where that polarisation's ε₁ rises through zero and ε₂, with the free electrons' part, is 1.1.", "Up to 8 eV, the mean ε₂ of the transitions between bands has local peaks of 11 at 2.4 eV and 10 at 6.5 eV. For light polarised in the direction in which the crystal conducts best, the ε₂ of the transitions between bands is already over 1 at 0.3 eV, the lowest energy that is looked at, so no onset is given. But it falls under 1 higher up. Counting only energies below 5 eV, it stays there longest from 0.83 eV, and that stretch ends at 1.48 eV. It stays under 1 from the plasmon up to 1.48 eV, which is a clear window of 0.21 eV.", "At 633 nm, depending on the polarisation, the reflectance runs from 29 to 37%, a contrast of 8 points.", "Between 0.5 and 5 eV, a small sphere of it in water absorbs with its most prominent peak at 1.16 eV, where its cross-section for each volume is 31 μm² per μm³ and ε is −3.4 + 1.5i for the polarisation that absorbs most. The sphere's plasmon needs ε₁ near −3.5 and a small ε₂.", "From 0.41 eV to 1.23 eV the crystal is hyperbolic: ε₁ is negative for one polarisation and positive for another, and in both larger in size than ε₂. The loss matters least at 0.80 eV, where ε is −21 + 4.7i along b and 6.5 + 0.79i along c. Its lower end is set by the positive ε₁, and just beyond it ε is 1.8 + 2.2i along c. Its upper end is set by the negative ε₁, and just beyond it ε is −0.92 + 1.2i along b."]}, "run_times": {"this_property": ["r²SCAN+rVV10 single point with independent-particle optics (6 atoms, 450 k-points, 225-point k-mesh for the optics, 73 bands, k·p interpolation between the k-points): 32 s on 4 vCPUs (AMD EPYC)."]}}